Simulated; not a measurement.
{"fragment": "CCHCHCC", "formula": "C5H2", "face": "D0₂₃-ZrAl₃(110)", "about": "Part of a network of reactions for the thermal atomic layer deposition of ZrAl3 on itself. The slab was cut from the crystal at rev-vdW-DF2's lattice (a = 4.007, c = 17.296 Å), and is 8.6 Å thick, with its lowest 57% of atoms held and Al outermost. In rev-vdW-DF2 it had the lowest surface energy of 26 endings of 5 low-index faces that aren't polar, each in its smallest cell, at chemical potentials midway between those of the film's equilibria with its two neighbouring solids. In rev-vdW-DF2's tests of this slab with Cl, CO and an adatom, a finer k-mesh than the energies' moved an energy of adsorption by up to 0.03 eV (1.9%), a wider cell (where the site was the same) by 0.01 eV (0.7%), and more held layers by 0.05 eV (3.6%), where the percentages are of those energies' mean size. The film is taken to be this form of the crystal, though it may grow in another, or be amorphous.", "method": "Plane-wave PAW DFT. rev-vdW-DF2 made the structures and vibrations, from starts that learned potentials proposed, and r²SCAN+rVV10, optB88-vdW and RPBE are single points on those structures. optB88-vdW is close kin to rev-vdW-DF2, so their agreement shows little, and RPBE has no dispersion, so it binds large fragments too weakly. A star marks what is adsorbed. Each fragment is alone in its cell on a clean face, where a film that grows is crowded and rough. Energies are electronic, with no zero-point energy unless they say so. The slab is Al66Zr18, with its lowest 48 atoms held, in a cell of 1.47 nm² by 25 Å, with a dipole correction. Its k-mesh is 2×2 shifted for structures and 3×3 shifted for energies, which are extrapolated from a Gaussian smearing of 0.2 eV. Each energy had a search for lower electronic states. rev-vdW-DF2's also tested for a magnet, and the other methods have spin only where it found one. Free molecules and solids were relaxed in rev-vdW-DF2 too, in cells and meshes of their own, and each method has one cutoff for them and the slab. Atoms count as bonded within 1.22 times the sum of their covalent radii plus 0.1 Å, and hollows of different stacking aren't told apart. Wavenumbers are with the slab held still, so by the reduced mass the stretch of a bond to one of its atoms is too low, by up to about half where that atom is much the lighter.", "search": "The learned potential PET-MAD relaxed 112 starts, which were made by docking it at random sites. It then tried 96 changes to the lowest. Another learned potential relaxed 144 more starts. DFT relaxed 5 of the proposed structures.", "known_errors": ["Against 9 binding energies of H, O and small molecules on Ru, Rh and Ir, derived from measurements, the mean absolute error was 0.33 eV (29% of the mean size) in rev-vdW-DF2, 0.49 (43%) in r²SCAN+rVV10, 0.33 (29%) in optB88-vdW and 0.29 (25%) in RPBE. In rev-vdW-DF2, all of them were too strong. RPBE's error is mostly that of NH₃ and two alkanes, which it binds too weakly or not at all. In rev-vdW-DF2, 7 differences between them of over 0.2 eV (0.61 on average) were 25% off, and 100% had the right sign. So rev-vdW-DF2 missed our pass mark (0.2 eV and 25%, with differences under 50% off and 85% right in sign). Trends between faces are barely tested. No measured case had a halogen, a precursor or a large ligand, or was on Mo or a compound.", "A random 75 early fragments were searched again, about three times as hard and from another seed. In rev-vdW-DF2 that found a state over 0.1 eV lower (3% of a mean formation energy) in 6 of them, by at most 0.8 eV. The larger ones among them had had about 50 to 65 starts on PET-MAD, where later ones have 112."], "first_starts_that_became_something_else_on_PET-MAD": {"cyclo[CCCCHCH]*": 4, "cyclo[CCH(CC)CH]*": 4, "cyclo[C(C)CCHCH]*": 1}, "formation_energy_eV": {"reaction": "5 CH4(g) → CCHCHCC* + 9 H2(g)", "rev-vdW-DF2": 6.82, "r²SCAN+rVV10": 7.6, "optB88-vdW": 6.64, "RPBE": 8.27, "range": "1.63 eV, 22% of their mean size (0.96 eV without RPBE)", "signs": "agree"}, "in_rev-vdW-DF2": {"bonded": "C to 2 Al and 1 Zr; C to 1 Zr; C to 2 Al and 2 Zr", "bonds_to_the_slab_Å": {"C1–Al(s)": [2.01, 2.01], "C1–Zr(s)": [2.6], "C2–Zr(s)": [2.73], "C7–Al(s)": [1.93, 1.93], "C7–Zr(s)": [2.49, 2.61]}, "own_bonds_Å": {"C1–C2": 1.29, "C2–C3": 1.37, "C3–H4": 1.09, "C3–C5": 1.41, "C5–H6": 1.1, "C5–C7": 1.44}, "bader_charge_e": -3.23, "bader_charges_e": {"C1": -1.15, "C2": -0.41, "C3": 0.04, "H4": 0.05, "C5": -0.06, "H6": 0.04, "C7": -1.74}, "work_function_eV": {"clean": 4.21, "with_it": 4.02}, "d_band_centre_of_the_bonded_atoms_when_clean_eV": 1.24, "largest_move_of_a_slab_atom_Å": 0.45, "wavenumbers_cm-1": "80 133 219 241 242 312 409 424 539 703 732 743 888 970 1059 1140 1342 1377 1778 2978 3054", "poses_and_their_eV_above_it_on_the_structures_mesh": [["C to 2 Al and 1 Zr; C to 1 Zr; C to 2 Al and 2 Zr", 0.0], ["C to 2 Al and 1 Zr; C to 3 Al", 0.31], ["C to 2 Al; C to 1 Al; C to 2 Al and 1 Zr", 0.51]], "structure_Å": "C1 0.00 0.00 0.74; C2 0.78 -0.76 1.42; C3 1.53 -1.49 2.31; H4 1.38 -1.34 3.39; C5 2.47 -2.41 1.82; H6 3.06 -2.99 2.54; C7 2.65 -2.60 0.40; Zr(s) 1.20 -1.18 -1.24; Al(s) -1.66 -0.60 -0.22; Al(s) 0.57 1.67 -0.22; Zr(s) 3.93 -3.86 -1.33; Al(s) 3.89 -1.20 -0.07; Al(s) 1.26 -3.87 -0.07"}, "run_times": ["a search for a fragment's poses with the learned potential PET-MAD (91 atoms): 625 s on 16 vCPUs (Intel Xeon).", "relaxations with a learned potential, and not DFT (91 atoms): 26 s on one shared H100.", "rev-vdW-DF2 relaxation of a slab, 6 runs (84 to 91 atoms): 34 to 186 s each on 16 vCPUs (AMD EPYC, Intel Xeon).", "rev-vdW-DF2 single point on a slab, with a search for lower electronic states, 3 runs (84 to 91 atoms): 63 to 873 s each on 16 vCPUs (AMD EPYC, Intel Xeon).", "r²SCAN+rVV10 single point on a slab, with a search for lower electronic states, 2 runs (84 to 91 atoms): 99 to 151 s each on 16 vCPUs (AMD EPYC, Intel Xeon).", "optB88-vdW single point on a slab, with a search for lower electronic states, 2 runs (84 to 91 atoms): 39 to 56 s each on 16 vCPUs (AMD EPYC).", "RPBE single point on a slab, with a search for lower electronic states, 2 runs (84 to 91 atoms): 31 to 48 s each on 16 vCPUs (AMD EPYC, Intel Xeon).", "rev-vdW-DF2 force constants of an adsorbate by finite differences in the DFT code, 2 runs (91 atoms): 322 to 748 s each on 16 vCPUs (AMD EPYC, Intel Xeon)."]}